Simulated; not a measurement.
{"title": "A matched pair for the selective deposition of Ru: Ru(EtCp)₂, with SiMe₂(NMe₂)₂ as the inhibitor, on Ru(0001) and on SiO₂", "precursor": "Ru(EtCp)₂ [bis(ethylcyclopentadienyl)ruthenium]", "inhibitor": "SiMe₂(NMe₂)₂ [bis(dimethylamino)dimethylsilane]", "co-reactant": "H₂ [hydrogen]", "series": ["Selective deposition: each precursor, after SiMe₂(NMe₂)₂ [bis(dimethylamino)dimethylsilane], on two surfaces. The first is bare Ru(0001), and the second is amorphous SiO₂ with 4.1 OH per nm²", "Selective deposition: Ru(EtCp)₂ [bis(ethylcyclopentadienyl)ruthenium], after each inhibitor, on two surfaces. The first is bare Ru(0001), and the second is amorphous SiO₂ with 4.1 OH per nm²", "Selective deposition: Ru(EtCp)₂ [bis(ethylcyclopentadienyl)ruthenium], after SiMe₂(NMe₂)₂ [bis(dimethylamino)dimethylsilane], on two surfaces. The first is bare Ru(0001), and the second is each member in turn"], "method": "Plane-wave PAW DFT, on periodic slabs. Learned potentials quenched any glass and proposed the poses and paths, and r²SCAN+rVV10 refined the lowest, so it gives the structures, bond lengths and charges. The other functionals' energies are single points on those structures, with hybrids only where the slab has a gap. A lower pose or path may exist, and only a few sorts of first reaction were searched. On a layer those were up to three sorts at what is left of the surface, and one attack on the inhibitor.", "known_errors": "Such calculations failed our test of whether they predict a measured selectivity. A kinetic rule, which we fixed beforehand, turned their energies into a call of growth on one surface, on the other, or with no selectivity. It was right for 22 of 50 published cases (44%), where always saying “no selectivity” is right for 25. Of the 25 selective cases it got 6 and had 3 backwards, and it called 9 of the other 25 selective. Where all the functionals agreed it was right for 19 of 38. On 24 further cases it got 11, as does that same guess. This tests the slabs, the energies and that rule together, and says nothing of any one energy's accuracy. The simpler comparisons of rates that are given here weren't tested themselves, and neither they nor the methods' agreement should be read as a forecast of whether or where a film grows. Each surface is one small, ideal patch, which is taken to stay as it is. A rate is that of the most reactive site that was found, however scarce, so a face with few such sites can seem as reactive as one with many. Steps, grain boundaries, dirt, later reactions, the precursor's decomposition in the gas and the growth of nuclei are left out, so a ratio of first steps' rates isn't a film's selectivity. This method's transition states missed our check against measurements: r²SCAN+rVV10 put 18 of 19, mostly of small molecules on silicon and metals, lower against the gas than experiments do, and was off by 0.38 eV on average (76% of their mean size, or 3.7 decades in a rate at 250 °C), and rev-vdW-DF2 by 0.30 eV (59%). A second check judged r²SCAN+rVV10's mean errors by pass marks that we fixed beforehand. Its measurements are mostly of small molecules, and its desorptions mostly of weakly bound ones, near 200 K. The 55 free-energy barriers to desorption from metals were 22% off, mostly too high, which passes, but is no better than guessing one value for all (rev-vdW-DF2 was 30% off, mostly too low, and misses). Without Au and Ag r²SCAN+rVV10's error is 32%, which would miss. The 31 on bare oxides and graphite were 18% off, which passes (rev-vdW-DF2 was 29% off, and misses). The 20 prefactors of desorption were 1.5 decades off, mostly too high, which only just passes, but is no better than guessing one value for all. The 16 free-energy barriers to a first reaction on metals were 26% off, mostly too low, which misses (rev-vdW-DF2 was 26% off, mostly too low, and misses). The 14 free-energy barriers to a layer's decomposition on metals were 51% off, mostly too high, which misses, and is no better than guessing one value for all (rev-vdW-DF2 was 50% off, and misses). The worst was four times too high, in a perfect layer that left its fragments no free site, and 3 more layers gave no value. The 10 chances that a precursor reacts at a collision were 4.2 decades off, too high in 8, which misses, and is no better than guessing one value for all (rev-vdW-DF2 was 4.0 decades off, too high in 8, and misses). About half of those references are our estimates from the dose that saturates a face, whereas the calculation is for its best site. The 12 chances that H₂ or CH₄ reacts at a collision with a metal were 1.6 decades off, too high in 12, which passes (rev-vdW-DF2 was 1.0 decades off, too high in 10, and passes). The 43 full layers' densities were 27% off, which misses. On metals the outcome was right for 42 of 43 molecules that react on heating, and 18 of 27 that leave whole, which misses. Another 5 of its slowest cases hadn't ended. No rate was checked for a precursor of Mo, Ru or Hf, on a native oxide, or for any precursor on a layer. The SiO₂ slab isn't in its lowest form. The values here count from the slab as it was prepared, unless they say otherwise.", "definitions": "Energies are electronic ones, in eV, with no zero-point term. A binding energy, a top and a reaction energy count from the surface and the molecule apart, and are negative where they lie lower. A reaction's top is its highest saddle, or what stands in for one, and its products may lie higher still. Its barrier is that top above the whole molecule's bound state, as it's given. No barrier was searched between that state and the gas or a path's start, so the desorption barrier is taken as the binding's size. A reaction's values are those of the site where its path was followed, and its product may lie lower at another. A table of the fastest reaction's rates takes each method's own fastest at each temperature. But on a layer each reaction's way in from the gas was followed too, and gives the top where it's the harder step. A layer's loss counts from the intact layer, with any co-reactant apart. It's that of one of the better-held molecules, so a weaker one may go sooner, and the last ones later. A method that has no value for it is given r²SCAN+rVV10's in the fates. Those and the uptakes are a freshly dosed layer's, before any co-reactant. A star marks what is bound to the surface, and ·H a molecule or ligand that has taken up a hydrogen.", "rates": {"about": "Rates are by transition-state theory, from each named method's energies on r²SCAN+rVV10's structures, with a value for each temperature. The spread is the range of the methods' logarithms. rev-vdW-DF2 and optB88-vdW are close kin, so their agreement shows little. Gases are ideal, with their translation, rigid rotation, symmetry number and spin. Calculated vibrations are r²SCAN+rVV10's harmonic ones, of the whole molecule and of the surface's light atoms that it engages. A small imaginary one counts as real, and any under 50 cm⁻¹ is raised to that. Estimated vibrations come from a rule of ours, which turns a gas's rigid motions into soft vibrations and is fitted to calculated ones, so their prefactors are only typical ones. On 919 calculated states, most of them outside that fit, it misses the free energy's thermal part by 12% on average (about 13-fold in a rate at 280 °C), and by far more with bulky ligands, so it's shifted to match a like calculated state where there is one. For a bulky precursor that is bonded or reacting on an insulator's layer, that shift instead comes from fits of ours to how tightly its structure is held, made on about 4,000 calculated states. With each face left out in turn, they miss those states' thermal part by 5% on average (about threefold in a rate at 250 °C). They're less sure in the most crowded states, and at a top that is no saddle. On a conductor's layer the same fits are used, and are less sure, since they were made on insulators. They're corrected there by half of their mean miss on the clean face, for that precursor or else for others. Every site is taken to cover 0.2 nm², to match the calculated one, to ignore its neighbours and to trap each molecule that strikes it while it's empty. Desorption follows from that by detailed balance. “At once” marks a constant over kT/h, about 10¹³ s⁻¹, where this theory fails and no spread is given. A reaction's rate is how fast an unreacted site is converted for good, if that were its only reaction. A product can fall back until its by-product leaves, or until a further step uses it up, which is assumed to take a second. Only the time that a site spends unreacted is counted, so a rate can exceed that step's. A layer's group that leaves as a molecule counts as lost only once it's in the gas. An H atom that splits off an arriving molecule on a metal is assumed not to return. The rate includes the wait for a molecule, so it can't exceed the collisions, and methods that all reach that limit may still differ on the barrier. Tunnelling, other conformers and a weakly bound molecule's free gliding are left out, so the spread isn't the whole error. These are single steps on an ideal face, and not rates of growth.", "celsius": [150, 250, 350], "pressures_Pa": {"precursor": 10, "inhibitor": 100, "co-reactant": 100}}, "surfaces": {"Ru(0001)": {"is": "bare Ru(0001)", "work_function_eV": {"r²SCAN+rVV10": 5.15}}, "SiO₂": {"is": "amorphous SiO₂ with 4.1 OH per nm²", "note": "This is one patch of 1.5 nm² of one glass, whose sites differ from each other and from other patches'. It has strained small rings, and hollows about 5 Å deep.", "slab's_band_edges_from_the_vacuum_eV": {"r²SCAN+rVV10": {"highest_filled": -8.15, "lowest_empty": -1.93}, "HSE06-D3(BJ)": {"highest_filled": -9.09, "lowest_empty": -1.75}}}}, "precursor_on_the_clean_surfaces": {"Ru(0001)": {"cell": "1.01 nm², 64 atoms before the gas, 3×3 k-points and 510 eV", "doubts": ["Some of these results are doubtful; see the notes after them."], "whole_molecule": {"held_by": "3 bonds between its Ru and the face's Ru and 5 bonds between its C and the face's Ru", "shortest_distances_Å": {"its Ru to the face's Ru": 2.56, "its C to the face's Ru": 2.14}, "its_most_stretched_bond": "Ru–C, by 114%", "bader_charge_of_the_bound_molecule_e": -0.38, "binding_energy_eV": {"r²SCAN+rVV10": -3.15, "rev-vdW-DF2": -2.7, "optB88-vdW": -2.62, "spread": "0.53 eV (17%)"}, "vibrations": "calculated", "desorption": {"log10_prefactor_per_second_at_250_C": 18.1, "log10_rate_constant_per_second": {"r²SCAN+rVV10": [-20.3, -13.0, -8.0], "rev-vdW-DF2": [-15.0, -8.6, -4.3], "optB88-vdW": [-14.0, -7.9, -3.7], "spread": [6.3, 5.1, 4.3]}}}, "fastest_reaction_by_r²SCAN+rVV10_at_250_C": {"equation": "Ru(EtCp)₂ → C₁₄H₁₇Ru* + H*, by C–H scission", "doubts": ["Its top is the highest structure on the lowest way through all that DFT's search calculated, and may be no true saddle.", "Some of these results are doubtful; see the notes after them."], "sort": "scission of one of its C–H bonds", "lengths_at_its_top_Å": {"C–H, parting": 1.44}, "bader_charge_of_the_gas's_atoms_at_its_end_e": -0.59, "barrier_eV": {"r²SCAN+rVV10": 0.21, "rev-vdW-DF2": 0.18, "optB88-vdW": 0.22, "spread": "0.04 eV (19%)"}, "reaction_energy_eV": {"r²SCAN+rVV10": -3.94, "rev-vdW-DF2": -3.44, "optB88-vdW": -3.31, "spread": "0.63 eV (16%)"}, "vibrations": "calculated", "log10_prefactor_per_second_at_250_C": 13.0, "notes_on_the_results": {"doubts": ["An approximate top stands in for its transition state, so its rate is rough.", "On its path the molecule comes near its periodic image, so the values include that contact."]}}, "log10_rate_of_the_fastest_reaction_per_site_per_second": {"r²SCAN+rVV10": [4.2, 4.1, 4.1], "rev-vdW-DF2": [4.2, 4.1, 4.1], "optB88-vdW": [4.2, 4.1, 4.1], "spread": [0.0, 0.0, 0.0]}, "other_reactions": [{"equation": "Ru(EtCp)₂ → Ru(EtCp)* + EtCp*", "no_result": "DFT followed it, but its top, its product or its rate was unsound, so its values are left out. As calculated it wasn't clearly faster than those that are given, though it might be."}], "notes_on_the_results": {"doubts": ["The bound molecule comes within 2.3 Å of its periodic image, so its energy includes that contact.", "The bound molecule has a bond far longer than in the gas (Ru–C, by 114%), so it's only loosely called whole. Its binding, and the barriers that count from it, are those of a molecule that has already opened or partly come apart."]}}, "SiO₂": "It isn't given here."}, "inhibitor_on_the_clean_surfaces": {"Ru(0001)": {"cell": "1.01 nm², 64 atoms before the gas, 3×3 k-points and 510 eV", "whole_molecule": {"held_by": "2 bonds between its N and the face's Ru", "shortest_distances_Å": {"its N to the face's Ru": 2.3}, "its_most_stretched_bond": "Si–N, by 4%", "bader_charge_of_the_bound_molecule_e": 0.05, "binding_energy_eV": {"r²SCAN+rVV10": -2.08, "rev-vdW-DF2": -1.63, "optB88-vdW": -1.66, "spread": "0.45 eV (22%)"}, "vibrations": "calculated", "desorption": {"log10_prefactor_per_second_at_250_C": 20.5, "log10_rate_constant_per_second": {"r²SCAN+rVV10": [-3.6, 1.0, 4.1], "rev-vdW-DF2": [1.7, 5.3, 7.8], "optB88-vdW": [1.4, 5.0, 7.5], "spread": [5.3, 4.3, 3.7]}}}, "fastest_reaction_by_r²SCAN+rVV10_at_250_C": {"equation": "SiMe₂(NMe₂)₂ → C₆H₁₇N₂Si* + H*, by C–H scission", "doubts": ["Some of these results are doubtful; see the notes after them."], "sort": "scission of one of its C–H bonds", "lengths_at_its_top_Å": {"C–H, parting": 1.42}, "bader_charge_of_the_gas's_atoms_at_its_end_e": -0.55, "barrier_eV": {"r²SCAN+rVV10": 0.23, "rev-vdW-DF2": 0.26, "optB88-vdW": 0.39, "spread": "0.16 eV (70%)"}, "top_eV": {"r²SCAN+rVV10": -1.84, "rev-vdW-DF2": -1.37, "optB88-vdW": -1.27, "spread": "0.57 eV (31%)"}, "reaction_energy_eV": {"r²SCAN+rVV10": -2.75, "rev-vdW-DF2": -2.23, "optB88-vdW": -2.15, "spread": "0.60 eV (22%)"}, "vibrations": "calculated", "log10_prefactor_per_second_at_250_C": 12.3, "notes_on_the_results": {"doubts": ["Its reaction energy is that of a lower form of the product, to which no way was calculated."]}}, "log10_rate_of_the_fastest_reaction_per_site_per_second": {"r²SCAN+rVV10": [5.3, 5.3, 5.2], "rev-vdW-DF2": [5.3, 5.3, 5.2], "optB88-vdW": [5.3, 5.3, 5.2], "spread": [0.0, 0.0, 0.0]}, "other_reactions": [{"equation": "SiMe₂(NMe₂)₂ → SiMe₂(NMe₂)* + NMe₂*", "r²SCAN+rVV10": {"reaction_energy_eV": -2.41}, "notes_on_the_results": {"doubts": ["At 250 °C its product mostly falls back."]}}]}, "SiO₂": {"cell": "1.45 nm², 101 atoms before the gas, 1×1 k-points and 540 eV", "whole_molecule": {"held_by": "2 hydrogen bonds between its N and the face's H", "shortest_distances_Å": {"its N to the face's H": 1.6}, "bader_charge_of_the_bound_molecule_e": 0.17, "binding_energy_eV": {"r²SCAN+rVV10": -1.3, "rev-vdW-DF2": -1.23, "optB88-vdW": -1.45, "HSE06-D3(BJ)": -1.28, "ωB97M-V": -1.21, "spread": "0.24 eV (18%)"}, "vibrations": "calculated", "desorption": {"log10_prefactor_per_second_at_250_C": 20.2, "log10_rate_constant_per_second": {"r²SCAN+rVV10": [5.7, 8.5, 10.3], "rev-vdW-DF2": [6.5, 9.1, 10.9], "optB88-vdW": [3.9, 7.0, 9.1], "HSE06-D3(BJ)": [5.9, 8.6, 10.4], "ωB97M-V": [6.7, 9.3, 11.0], "spread": [2.8, 2.3, 1.9]}}}, "fastest_reaction_by_r²SCAN+rVV10_at_250_C": {"equation": "O–H* + SiMe₂(NMe₂)₂ → O–SiMe₂(NMe₂)* + HNMe₂", "sort": "exchange of its NMe₂ with the face's O–H", "lengths_at_its_top_Å": {"O–H, parting": 1.95, "H–N, forming": 1.02, "Si–O, forming": 2.2}, "barrier_eV": {"r²SCAN+rVV10": 0.5, "rev-vdW-DF2": 0.55, "optB88-vdW": 0.45, "HSE06-D3(BJ)": 0.6, "ωB97M-V": 0.35, "spread": "0.25 eV (50%)"}, "top_eV": {"r²SCAN+rVV10": -0.8, "rev-vdW-DF2": -0.68, "optB88-vdW": -0.99, "HSE06-D3(BJ)": -0.69, "ωB97M-V": -0.86, "spread": "0.31 eV (39%)"}, "desorption_barrier_of_the_by_product_eV": {"r²SCAN+rVV10": 0.41, "rev-vdW-DF2": 0.37, "optB88-vdW": 0.54, "HSE06-D3(BJ)": 0.41, "ωB97M-V": 0.45, "spread": "0.17 eV (41%)"}, "vibrations": "calculated", "log10_prefactor_per_second_at_250_C": 11.3}, "log10_rate_of_the_fastest_reaction_per_site_per_second": {"r²SCAN+rVV10": [3.6, 2.3, 1.4], "rev-vdW-DF2": [2.3, 1.2, 0.4], "optB88-vdW": [4.6, 4.1, 2.9], "HSE06-D3(BJ)": [2.3, 1.2, 0.4], "ωB97M-V": [4.4, 2.9, 1.8], "spread": [2.3, 2.9, 2.5]}}}, "inhibitor_layers": {"Ru(0001)": {"form": "a layer of SiC₆H₁₇N₂ from SiMe₂(NMe₂)₂, held by C–Ru and N–Ru bonds (SiMe₂(NMe₂)₂ → SiC₆H₁₇N₂* + ½ H₂)", "molecules_in_the_cell": 3, "molecules_per_nm2": 1.9, "height_Å": 5.5, "bonds_to_the_face": {"C–Ru": {"for_each_molecule": 1.7, "mean_Å": 2.22}, "N–Ru": {"for_each_molecule": 1.3, "mean_Å": 2.29}}, "share_of_the_face_hidden_from_above": 0.93, "widest_opening_from_above_Å": 1.3, "widest_opening_with_one_missing_Å": 5.4, "energy_of_adding_the_first_eV": {"r²SCAN+rVV10": -2.2, "rev-vdW-DF2": -1.79, "optB88-vdW": -1.77, "spread": "0.43 eV (20%)"}, "loss_by_heat": {"equation": "C₆H₁₇N₂Si* → CH₂* + C₅H₁₅N₂Si*", "doubts": ["Only the scission of one of each molecule's Si–C bonds was searched. Its other bonds may part far sooner.", "Some of these results are doubtful; see the notes after them."], "top_eV": {"r²SCAN+rVV10": 0.22, "rev-vdW-DF2": 0.22, "optB88-vdW": 0.38, "spread": "0.16 eV (73%)"}, "reaction_energy_eV": {"r²SCAN+rVV10": -0.59, "rev-vdW-DF2": -0.53, "optB88-vdW": -0.32, "spread": "0.27 eV (46%)"}, "vibrations": "calculated and estimated", "log10_rate_of_crossing_its_top_per_molecule_per_second": {"r²SCAN+rVV10": [10.8, 11.1, 11.4], "rev-vdW-DF2": [10.8, 11.2, 11.4], "optB88-vdW": [8.9, 9.6, 10.1], "spread": [1.9, 1.6, 1.3]}, "notes_on_the_results": {"doubts": ["By r²SCAN+rVV10 at 250 °C its product mostly falls back, so its rate of crossing is an upper limit on its decomposing by this path.", "In C₆H₁₇N₂Si* → CH₂* + C₅H₁₅N₂Si* nothing was followed to the gas. Its products were reached by no joined path, and may still lie far above their lowest places. So the molecule may decompose nearly as fast as it crosses that top.", "Its reaction energy is that of a lower form of the product, to which no way was calculated."]}}, "loss_by_H₂": {"equation": "C₆H₁₇N₂Si* + H₂ → SiMe₂(NMe₂)₂ + H*", "doubts": ["Some of these results are doubtful; see the notes after them."], "top_eV": {"r²SCAN+rVV10": 0.23, "rev-vdW-DF2": 0.31, "optB88-vdW": 0.35, "spread": "0.12 eV (52%)"}, "reaction_energy_with_the_by_product_in_the_gas_eV": {"r²SCAN+rVV10": 0.63, "rev-vdW-DF2": 0.38, "optB88-vdW": 0.56, "spread": "0.25 eV (40%)"}, "vibrations": "calculated", "log10_rate_per_molecule_per_second": {"r²SCAN+rVV10": [0.7, 1.6, 2.1], "rev-vdW-DF2": [0.1, 0.9, 1.4], "optB88-vdW": [-0.5, 0.5, 1.1], "spread": [1.2, 1.1, 1.0]}, "notes_on_the_results": {"doubts": ["The layer is crowded, in that its weakest molecule gains 1.4 eV less than a lone one in r²SCAN+rVV10. Any one molecule's loss can relieve that, so a fast loss may only thin the layer."]}}}, "SiO₂": {"form": "a layer of SiC₄H₁₂N from SiMe₂(NMe₂)₂, held by Si–O bonds, in place of some of the face's H (SiMe₂(NMe₂)₂ + H* → SiC₄H₁₂N* + C₂H₇N)", "molecules_in_the_cell": 3, "molecules_per_nm2": 2.1, "height_Å": 3.8, "bonds_to_the_face": {"Si–O": {"for_each_molecule": 1.0, "mean_Å": 1.68}}, "share_of_the_face_hidden_from_above": 0.74, "widest_opening_from_above_Å": 4.0, "widest_opening_with_one_missing_Å": 6.1, "face's_protons_left_in_the_cell": {"O–H": 3}, "energy_of_adding_the_first_eV": {"r²SCAN+rVV10": -1.47, "rev-vdW-DF2": -1.4, "optB88-vdW": -1.56, "HSE06-D3(BJ)": -1.49, "ωB97M-V": -1.41, "spread": "0.16 eV (11%)"}, "loss_by_heat": {"equation": "C₄H₁₂NOSi* + H* → C₄H₁₃NOSi", "doubts": ["Some of these results are doubtful; see the notes after them."], "top_eV": {"r²SCAN+rVV10": 2.06, "rev-vdW-DF2": 1.89, "optB88-vdW": 1.96, "HSE06-D3(BJ)": 2.03, "ωB97M-V": 2.03, "spread": "0.17 eV (8%)"}, "reaction_energy_with_the_by_product_in_the_gas_eV": {"r²SCAN+rVV10": 2.52, "rev-vdW-DF2": 2.26, "optB88-vdW": 2.59, "HSE06-D3(BJ)": 2.54, "ωB97M-V": 2.56, "spread": "0.33 eV (13%)"}, "vibrations": "calculated", "log10_rate_per_molecule_per_second": {"r²SCAN+rVV10": [-11.2, -6.6, -3.4], "rev-vdW-DF2": [-9.2, -4.9, -2.0], "optB88-vdW": [-10.5, -5.7, -2.6], "HSE06-D3(BJ)": [-10.9, -6.3, -3.2], "ωB97M-V": [-10.9, -6.3, -3.2], "spread": [2.0, 1.7, 1.4]}, "notes_on_the_results": {"doubts": ["Another proposed path, which might be lower, came to nothing in DFT.", "A path with a saddle 0.22 eV lower was passed over, for its poorer product or its other stages.", "The layer is crowded, in that its weakest molecule gains 0.5 eV less than a lone one in r²SCAN+rVV10. Any one molecule's loss can relieve that, so a fast loss may only thin the layer."]}}, "loss_by_H₂": {"equation": "C₄H₁₂NSi* + H₂ → C₄H₁₃NSi + H*", "doubts": ["Some of these results are doubtful; see the notes after them."], "top_eV": {"r²SCAN+rVV10": 2.58, "rev-vdW-DF2": 2.46, "optB88-vdW": 2.59, "HSE06-D3(BJ)": 2.54, "ωB97M-V": 2.76, "spread": "0.30 eV (12%)"}, "reaction_energy_with_the_by_product_in_the_gas_eV": {"r²SCAN+rVV10": 1.38, "rev-vdW-DF2": 1.21, "optB88-vdW": 1.52, "HSE06-D3(BJ)": 1.34, "ωB97M-V": 1.49, "spread": "0.31 eV (22%)"}, "vibrations": "calculated", "log10_rate_per_molecule_per_second": {"r²SCAN+rVV10": [-27.7, -21.8, -17.7], "rev-vdW-DF2": [-26.4, -20.7, -16.8], "optB88-vdW": [-27.9, -21.9, -17.8], "HSE06-D3(BJ)": [-27.3, -21.4, -17.4], "ωB97M-V": [-30.0, -23.6, -19.2], "spread": [3.6, 2.9, 2.4]}, "notes_on_the_results": {"doubts": ["The layer is crowded, in that its weakest molecule gains 0.5 eV less than a lone one in r²SCAN+rVV10. Any one molecule's loss can relieve that, so a fast loss may only thin the layer."]}}}}, "precursor_on_a_full_layer": {"Ru(0001)": {"note": "These take the layer as given, though r²SCAN+rVV10 doesn't show it to stay at 150 or 250 or 350 °C.", "cell": "1.57 nm², with 178 atoms in the slab and its layer, 2×2 k-points and a cutoff of 510 eV", "not_searched": ["The clean face's reaction Ru(EtCp)₂ → Ru(EtCp)* + EtCp* wasn't searched here."], "whole_molecule": {"held_by": "no bond or hydrogen bond, going by distances", "shortest_distances_Å": {"its H to an inhibitor's N": 2.49}, "height_of_its_Ru_above_the_undisturbed_layer's_highest_heavy_atom_Å": 1.5, "bader_charge_of_the_bound_molecule_e": 0.01, "binding_energy_eV": {"r²SCAN+rVV10": -0.79, "rev-vdW-DF2": -0.65, "optB88-vdW": -0.9, "spread": "0.25 eV (32%)"}, "vibrations": "estimated", "desorption": {"log10_prefactor_per_second_at_250_C": 18.2, "log10_rate_constant_per_second": {"r²SCAN+rVV10": [10.2, 11.7, 12.8], "rev-vdW-DF2": [11.9, "at once", "at once"], "optB88-vdW": [8.8, 10.6, 11.8], "spread": [3.1, null, null]}}}, "fastest_reaction_by_r²SCAN+rVV10_at_250_C": {"equation": "Ru(EtCp)₂ → C₁₄H₁₇Ru* + H*, by C–H scission", "doubts": ["Some of these results are doubtful; see the notes after them."], "sort": "scission of one of its C–H bonds", "lengths_at_its_top_Å": {"C–H, parting": 1.52}, "barrier_eV": {"r²SCAN+rVV10": 1.01, "rev-vdW-DF2": 1.02, "optB88-vdW": 1.06, "spread": "0.05 eV (5%)"}, "reaction_energy_eV": {"r²SCAN+rVV10": -0.4, "rev-vdW-DF2": -0.16, "optB88-vdW": -0.4, "spread": "0.24 eV (60%)"}, "vibrations": "estimated", "log10_prefactor_per_second_at_250_C": 12.9, "notes_on_the_results": {"doubts": ["By r²SCAN+rVV10 at 250 °C its H could return within a second, so its rate holds only if that H is carried off.", "Its saddle wasn't followed down to the reactants and the products.", "The search moved inhibitors by up to 1.6 Å across the face, and the energies include that. No barrier to those moves was calculated, so the layer may block more than this shows."]}}, "log10_rate_of_the_fastest_reaction_per_site_per_second": {"r²SCAN+rVV10": [-2.8, -2.5, -2.3], "rev-vdW-DF2": [-4.7, -4.1, -3.6], "optB88-vdW": [-2.1, -2.0, -1.9], "spread": [2.6, 2.1, 1.7]}}, "SiO₂": {"cell": "1.45 nm², with 152 atoms in the slab and its layer, 1×1 k-points and a cutoff of 540 eV", "whole_molecule": {"held_by": "no bond or hydrogen bond, going by distances", "shortest_distances_Å": {"its H to an inhibitor's H": 2.22}, "height_of_its_Ru_above_the_undisturbed_layer's_highest_heavy_atom_Å": 1.3, "bader_charge_of_the_bound_molecule_e": 0.0, "binding_energy_eV": {"r²SCAN+rVV10": -0.79, "rev-vdW-DF2": -0.75, "optB88-vdW": -1.1, "HSE06-D3(BJ)": -0.86, "ωB97M-V": -0.91, "spread": "0.35 eV (44%)"}, "vibrations": "estimated", "desorption": {"log10_prefactor_per_second_at_250_C": 18.2, "log10_rate_constant_per_second": {"r²SCAN+rVV10": [10.2, 11.7, 12.8], "rev-vdW-DF2": [10.6, 12.1, 13.1], "optB88-vdW": [6.4, 8.7, 10.2], "HSE06-D3(BJ)": [9.3, 11.1, 12.2], "ωB97M-V": [8.7, 10.6, 11.8], "spread": [4.2, 3.4, 2.9]}}}, "fastest_reaction_by_r²SCAN+rVV10_at_250_C": {"equation": "O–H* + Ru(EtCp)₂ → O–Ru(EtCp)* + EtCpH", "sort": "exchange of its EtCp with the face's O–H", "lengths_at_its_top_Å": {"O–H, parting": 1.34, "H–C, forming": 1.34, "Ru–O, forming": 2.24}, "barrier_eV": {"r²SCAN+rVV10": 3.06, "rev-vdW-DF2": 3.16, "optB88-vdW": 3.03, "HSE06-D3(BJ)": 3.45, "ωB97M-V": 3.21, "spread": "0.42 eV (14%)"}, "reaction_energy_with_the_by_product_in_the_gas_eV": {"r²SCAN+rVV10": 2.26, "rev-vdW-DF2": 2.28, "optB88-vdW": 1.96, "HSE06-D3(BJ)": 2.35, "ωB97M-V": 2.25, "spread": "0.39 eV (17%)"}, "desorption_barrier_of_the_by_product_eV": {"r²SCAN+rVV10": 0.63, "rev-vdW-DF2": 0.5, "optB88-vdW": 0.71, "HSE06-D3(BJ)": 0.37, "ωB97M-V": 0.64, "spread": "0.34 eV (54%)"}, "vibrations": "estimated", "log10_prefactor_per_second_at_250_C": 12.2}, "log10_rate_of_the_fastest_reaction_per_site_per_second": {"r²SCAN+rVV10": [-28.8, -23.7, -20.2], "rev-vdW-DF2": [-30.5, -25.1, -21.4], "optB88-vdW": [-24.7, -20.4, -17.5], "HSE06-D3(BJ)": [-32.6, -26.8, -22.8], "ωB97M-V": [-29.1, -24.0, -20.4], "spread": [7.9, 6.4, 5.3]}}}, "precursor_on_a_layer_with_one_molecule_missing": {"Ru(0001)": {"note": "These take the layer as given, though r²SCAN+rVV10 doesn't show it to stay at 150 or 250 or 350 °C.", "cell": "1.57 nm², with 152 atoms in the slab and its layer, 2×2 k-points and a cutoff of 510 eV", "not_searched": ["No further reaction was searched, since in the learned potential the precursor reacts freely with the face itself."], "whole_molecule": {"held_by": "no bond or hydrogen bond, going by distances", "shortest_distances_Å": {"its H to the face's Ru": 2.92}, "height_of_its_Ru_above_the_undisturbed_layer's_highest_heavy_atom_Å": 0.3, "bader_charge_of_the_bound_molecule_e": -0.09, "binding_energy_eV": {"r²SCAN+rVV10": -1.18, "rev-vdW-DF2": -1.0, "optB88-vdW": -1.32, "spread": "0.32 eV (27%)"}, "vibrations": "estimated", "desorption": {"log10_prefactor_per_second_at_250_C": 18.2, "log10_rate_constant_per_second": {"r²SCAN+rVV10": [5.5, 8.0, 9.6], "rev-vdW-DF2": [7.6, 9.7, 11.0], "optB88-vdW": [3.8, 6.6, 8.5], "spread": [3.8, 3.1, 2.5]}}}, "fastest_reaction_by_r²SCAN+rVV10_at_250_C": {"equation": "Ru(EtCp)₂ → C₁₄H₁₇Ru* + H*, by C–H scission", "doubts": ["Some of these results are doubtful; see the notes after them."], "sort": "scission of one of its C–H bonds", "lengths_at_its_top_Å": {"C–H, parting": 1.43}, "reaction_energy_eV": {"rev-vdW-DF2": -0.75, "optB88-vdW": -1.08}, "vibrations": "estimated", "log10_prefactor_per_second_at_250_C": 13.2, "notes_on_the_results": {"doubts": ["By r²SCAN+rVV10 at 250 °C its H could return within a second, so its rate holds only if that H is carried off.", "Its saddle wasn't followed down to the reactants and the products."]}}, "log10_rate_of_the_fastest_reaction_per_site_per_second": {"r²SCAN+rVV10": [4.2, 4.1, 4.0], "rev-vdW-DF2": [4.0, 3.2, 2.6], "optB88-vdW": [4.2, 4.1, 4.0], "spread": [0.2, 0.9, 1.4]}}, "SiO₂": {"cell": "1.45 nm², with 135 atoms in the slab and its layer, 1×1 k-points and a cutoff of 540 eV", "whole_molecule": {"held_by": "no bond or hydrogen bond, going by distances", "shortest_distances_Å": {"its H to the face's Si": 2.91}, "height_of_its_Ru_above_the_undisturbed_layer's_highest_heavy_atom_Å": 0.3, "bader_charge_of_the_bound_molecule_e": 0.01, "binding_energy_eV": {"r²SCAN+rVV10": -0.98, "rev-vdW-DF2": -0.87, "optB88-vdW": -1.3, "ωB97M-V": -1.12}, "vibrations": "estimated", "desorption": {"log10_prefactor_per_second_at_250_C": 18.2, "log10_rate_constant_per_second": {"r²SCAN+rVV10": [7.9, 9.9, 11.3], "rev-vdW-DF2": [9.2, 10.9, 12.1], "optB88-vdW": [4.1, 6.8, 8.6], "HSE06-D3(BJ)": [7.2, 9.3, 10.7], "ωB97M-V": [6.3, 8.6, 10.1], "spread": [5.1, 4.1, 3.5]}}}, "fastest_reaction_by_r²SCAN+rVV10_at_250_C": {"equation": "O–H* + Ru(EtCp)₂ → O–Ru(EtCp)* + EtCpH", "sort": "exchange of its EtCp with the face's O–H", "lengths_at_its_top_Å": {"O–H, parting": 1.75, "H–C, forming": 1.15, "Ru–O, forming": 2.79}, "reaction_energy_with_the_by_product_in_the_gas_eV": {"r²SCAN+rVV10": 2.16, "rev-vdW-DF2": 2.15, "optB88-vdW": 1.79, "HSE06-D3(BJ)": 2.11, "ωB97M-V": 2.1, "spread": "0.37 eV (17%)"}, "desorption_barrier_of_the_by_product_eV": {"r²SCAN+rVV10": 1.6, "rev-vdW-DF2": 1.44, "optB88-vdW": 1.64, "HSE06-D3(BJ)": 1.32, "ωB97M-V": 1.5, "spread": "0.32 eV (20%)"}, "vibrations": "estimated", "log10_prefactor_per_second_at_250_C": 12.2, "notes_on_the_results": {"doubts": ["The search met a form of the layer that lies 0.30 eV below the one that it was given, and its energies count from that."]}}, "log10_rate_of_the_fastest_reaction_per_site_per_second": {"r²SCAN+rVV10": [-20.7, -15.9, -12.8], "rev-vdW-DF2": [-20.6, -15.9, -13.1], "optB88-vdW": [-16.7, -12.4, -9.7], "HSE06-D3(BJ)": [-20.2, -16.0, -13.7], "ωB97M-V": [-20.0, -15.5, -13.0], "spread": [4.0, 3.6, 4.0]}, "other_reactions": [{"equation": "O–[C₄H₁₂NSi]* + Ru(EtCp)₂ → O–Ru(EtCp)* + [C₄H₁₂NSi]EtCp, where the inhibitor's group is in square brackets", "doubts": ["Its way in between the inhibitors wasn't followed all the way from the gas, and may have a higher point.", "Some of these results are doubtful; see the notes after them."], "r²SCAN+rVV10": {"reaction_energy_with_the_by_product_in_the_gas_eV": 3.48}, "notes_on_the_results": {"doubts": ["Its saddle wasn't followed down to the reactants and the products.", "The search met a form of the layer that lies 0.30 eV below the one that it was given, and its energies count from that."]}}], "notes_on_the_results": {"doubts": ["The search met a form of the layer that lies 0.30 eV below the one that it was given, and its energies count from that."]}}}, "comparison": {"about": "These are calculated steps on ideal slabs, and no forecast of whether or where a film grows, even where the methods agree. A rule that we built on such steps called 22 of 50 published cases of selective deposition rightly (44%), where always saying “no selectivity” gets 25. What follows comes from the same states as the rates above. The precursor's uptake is how often an empty site gains it for at least a second. Where the bound molecule stays that long, every collision is assumed to count, less any that a calculated saddle before that state turns back. Otherwise it's the collisions times the chance of its likeliest reaction that leaves its central atom there. It has a range where a product can fall back or carry that atom off, or where the whole molecule, if it ignored its neighbours, would fill most sites but leaves within a second, as the further step that uses that state up takes a second or no time. Where r²SCAN+rVV10 has a by-product leave within that second, its calculated exit is the further step, and gives no range. By our own criterion the inhibitor stays where a lone molecule takes the layer's form within 100 s at 100 Pa, and then can't return to the gas within a second. A form that loses an H to a metal, or an acidic one to a bare metallic nitride's N or a metal's adsorbed O (whose hop to the metal is assumed), stays instead unless it's over 0.2 eV uphill in free energy, with that H adsorbed or gone as H₂ at 0.1 Pa, and always where we lack the H's energy. The layer is then taken to be complete, unless heat removes one of its molecules, or takes one over the top of a scission on a metal (other than a β hydrogen's), within a second, which may only thin it, and the precursor then has no rate. Nor has it where a form that wouldn't last crosses such a top, or loses one of two fragments other than H, sooner than it returns to the gas. Otherwise, where no form stays the surface is taken to be clean, though a few molecules may still break there, and where only another form does, whose layer wasn't calculated, the precursor has no rate. A layer is full by our own cut-off on what a further molecule gains, and a missing molecule's site is as it was before the inhibitor came. Further bonds, cross-links and reactions of a molecule's leftover ligands are left out, and only a few sorts of loss were searched. A form that has given off a by-product is assumed not to return, though on a hydroxylated oxide it might, by taking a neighbouring OH's proton.", "the_inhibitor's_fate": {"Ru(0001)": {"note": "These leave out a possible way of decomposing, which wasn't searched.", "r²SCAN+rVV10": ["thins or decomposes", "thins or decomposes", "thins or decomposes"], "rev-vdW-DF2": ["thins or decomposes", "thins or decomposes", "thins or decomposes"], "optB88-vdW": ["thins or decomposes", "thins or decomposes", "thins or decomposes"]}, "SiO₂": {"r²SCAN+rVV10": ["stays", "stays", "stays"], "rev-vdW-DF2": ["stays", "stays", "stays"], "optB88-vdW": ["stays", "stays", "stays"], "HSE06-D3(BJ)": ["stays", "stays", "stays"], "ωB97M-V": ["stays", "stays", "stays"]}}, "at_250_C": {"the inhibitor": "By r²SCAN+rVV10, on Ru(0001) the inhibitor thins or decomposes, and on SiO₂ it stays. On Ru(0001) heat breaks up a better-held molecule of the layer in very roughly 10^-11 s (C₆H₁₇N₂Si* → CH₂* + C₅H₁₅N₂Si*, -0.6 eV), though its fragments may rejoin. What that leaves can differ from the calculated gap. On Ru(0001) H₂ removes a better-held molecule of the layer in about 10^-2 s (C₆H₁₇N₂Si* + H₂ → SiMe₂(NMe₂)₂ + H*, +0.6 eV), which may only thin it, as it's crowded. What that leaves can differ from the calculated gap. On SiO₂ one more molecule would still lower the free energy, by up to 0.5 eV, so a real layer may be denser, and may block better. On SiO₂ each of its molecules keeps a reactive group on its Si, whose further reactions are left out."}}, "run_times": {"about": "Measured hours of all the calculations that this pair draws on, most of which other records share. A card is a GPU.", "programs": ["dft", "dft", "PET-MAD-S 1.6.0", "simple-dftd3 1.7"], "r²SCAN+rVV10": {"core_hours": 1925.1, "card_hours": 0.26}, "rev-vdW-DF2": {"core_hours": 177.01}, "optB88-vdW": {"core_hours": 187.85}, "HSE06-D3(BJ)": {"core_hours": 9.9, "card_hours": 0.12}, "ωB97M-V": {"core_hours": 26.25, "card_hours": 0.27}, "searches, and other runs": {"core_hours": 639.59, "card_hours": 0.18}}}